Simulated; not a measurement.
{"formula": "BiMnGaO5", "space_group": "Pbam", "property": "surface energy and band edges", "of": {"face": "(0 1 0)", "terminations": ["Ga, with O at 0.64 Å beneath it as cut", "Bi, with 2 O at 0.31 Å beneath it as cut"]}, "method": {"name": "r²SCAN+U (U = 1.7 eV on Mn) on a slab, with HSE06 for the band edges that are marked so", "program": "dft"}, "notes": ["The cut breaks 9.3 Bi–O (2.39 to 2.42 Å), 4.7 Ga–O (1.93 Å) and 4.7 Mn–O (1.90 Å) bonds per nm², for the two new faces together.", "The slab's two sides differ, so its energy and stress are their means, and any pair of numbers is in the order of the terminations.", "With a U, the d or f electrons at a face may have several states, and no other was sought.", "The slab is bare and stoichiometric. A learned potential (PET-OMat) chose its cut and starting positions, from which r²SCAN+U relaxed it, with its middle held.", "The values leave out spin–orbit coupling.", "The remaining notes are on the crystal's structure and ground state.", "In our tests on oxides, the gap in r²SCAN with a U missed measured ones by 0.5 eV on average, and was about as often too wide as too narrow.", "r²SCAN+U can choose the wrong magnetic order, or give one to a crystal that really has none."], "caution": "Some of these results are doubtful; see the notes after them.", "structure": {"cell": {"a": 7.479, "b": 8.577, "c": 5.746}, "sites": [["Bi", "4g", 0.1451, 0.3355, 0], ["Mn", "4e", 0, 0, 0.2549], ["Ga", "4h", 0.1121, 0.6455, 0.5], ["O", "4f", 0, 0.5, 0.2824], ["O", "4g", 0.1547, 0.0531, 0], ["O", "4h", 0.1491, 0.0712, 0.5], ["O", "8i", 0.1079, 0.7988, 0.2531]], "relaxed_in": "r²SCAN+U (U = 1.7 eV on Mn)", "starting_structure": "a guess, made by putting other elements into another crystal's structure, and relaxing or resizing it with learned potentials", "slab": {"atoms": 96, "thickness_A": 25.7, "surface_cell": {"a": 5.75, "b": 7.48, "gamma": 90.0}}}, "values": {"mean_surface_energy_J_per_m2": null, "ionisation_energy_eV": null, "electron_affinity_eV": null}, "ground_state": {"method": "r²SCAN+U", "program": "dft", "energy_above_hull_meV_per_atom": 0, "magnetic_order": "antiferromagnetic"}, "notes_on_the_results": {"notes": ["The slab, or the cell that it's set against, may not have kept the crystal's state of spins and orbitals, since the slab has under a quarter of that cell's gap. So its figures are unreliable, and none is given as a value.", "The remaining notes are on the crystal's structure and ground state.", "In rougher runs, whose k-points may differ, another magnetic order lies only 2.5 meV per Mn above the one that is given, and has a gap in r²SCAN+U that is about 0.3 eV narrower."], "on_the_method": {"known_error": "None applies, since it gives no value."}}, "run_times": {"this_property": ["The learned potential PET-OMat, first guess at the structure, which DFT may not use (32 atoms): 10 s on 4 vCPUs (AMD EPYC).", "The learned potential PET-OMat, screening and relaxations of candidate slabs, 4 runs: from 65 s (at most 96 atoms, 1 face) to 6.1 min (at most 96 atoms, 10 faces) on 16 vCPUs, summing to 13 min.", "r²SCAN+U relaxation in a fixed cell, 6 runs (spin-polarised, cell with vacuum): from 54 s (64 atoms, 6 k-points, 7 steps) to 8.7 min (96 atoms, 12 k-points, 8 steps) on 16 vCPUs, summing to 19 min.", "r²SCAN+U single point, 16 runs (spin-polarised): from 17 s (64 atoms, 4 k-points, cell with vacuum) to 17 min (96 atoms, 80 k-points, cell with vacuum) on 16 vCPUs, summing to 37 min.", "r²SCAN+U single point with band energies, 4 runs (spin-polarised): from 34 s (32 atoms, 24 k-points, bands at 1 k-point) to 3.6 min (96 atoms, 20 k-points, bands at 22 k-points, cell with vacuum) on 16 vCPUs, summing to 9.8 min.", "HSE06 single point with band energies (32 atoms, 24 k-points, bands at 5 k-points, spin-polarised): 88 s on 16 vCPUs (AMD EPYC).", "HSE06 single point, 3 runs (64 atoms, spin-polarised, cell with vacuum): from 3.3 min (4 k-points) to 16 min (9 k-points) on 16 vCPUs (Intel Xeon), summing to 27 min.", "Together these used 29 vCPU-hours.", "These runs were for 3 cuts of its faces together."]}}